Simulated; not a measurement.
{"formula": "Ti2IBr3", "space_group": "Pmn2_1", "property": "refractive index and optical absorption", "method": {"name": "r²SCAN+U+rVV10 by independent particles, moved to HSE06's gap, without excitons, local fields, phonons or spin–orbit coupling", "program": "dft", "known_error": "We have no test on magnets, and in our tests on 54 other crystals with direct gaps over 1.2 eV, it missed the refractive index measured below the gap by 3% on average."}, "notes": ["In a magnet one shift for all transitions is crude, and those within an ion's own shell, which colour many such crystals, are missing. Its magnetic order, with its orbitals, has less symmetry than the given structure, and so adds to any difference between polarisations. Domains, or warmth, would average that part out. Local fields would lower the index and the absorption most for light polarised perpendicular to its layers. In our tests on four layered semiconductors, that index less the one within the layers was 0.2 to 0.6 too high, so a large birefringence may be half the real one, and a small one many times too small or of the wrong sign. If p, d or f levels of I form a band edge, spin–orbit coupling mixes them, which can brighten a weak or forbidden transition, though not one that parity forbids, and can shrink the spread between polarisations.", "The onsets share the error of HSE06's gap. In our tests on 44 magnetic insulators of 3d metals, HSE06 missed the measured gap, mostly an edge of absorption, by 0.7 eV on average, and was usually too wide.", "The remaining notes are on the crystal's structure and ground state.", "In our tests on five chlorides and bromides, the gap in r²SCAN with a U was up to 1.5 eV too narrow.", "r²SCAN+U+rVV10 can choose the wrong magnetic order, or give one to a crystal that really has none."], "caution": "Some of these results are doubtful; see the notes after them.", "values": {"refractive_index_at_long_wavelengths": 2.02, "electronic_permittivity": 4.09, "refractive_index_at_589_nm": 2.11, "refractive_index_at_589_nm_by_polarisation": {"along a": 2.14, "along b": 2.16, "along c": 2.02}, "birefringence_at_long_wavelengths": 0.102, "birefringence_at_589_nm": 0.168, "abbe_number": null, "onset_of_direct_absorption_at_1_per_μm_eV": 2.68, "onset_above_band_gap_eV": 0.13, "onset_of_direct_absorption_at_10_per_μm_eV": 3.69, "direct_absorption_at_589_nm_per_μm": 0, "efficiency_of_an_ideal_solar_cell_0.5_μm_thick_by_direct_absorption_percent": 7.5}, "structure": {"cell": {"a": 3.977, "b": 6.868, "c": 12.925}, "sites": [["Ti", "2a", 0, -0.0864, -0.0022], ["Ti", "2a", 0, 0.5801, 0.5], ["I", "2a", 0, 0.9181, 0.6344], ["Br", "2a", 0, 0.2517, 0.3832], ["Br", "2a", 0, 0.251, 0.8857], ["Br", "2a", 0, 0.5849, 0.1149]], "relaxed_in": "r²SCAN+U+rVV10 (U = 1.4 eV on Ti)", "starting_structure": "a calculated one from the Open Quantum Materials Database"}, "ground_state": {"method": "r²SCAN+U+rVV10", "program": "dft", "energy_above_hull_meV_per_atom": 11, "magnetic_order": "antiferromagnetic"}, "notes_on_the_results": {"notes": ["Every transition is moved up by 0.48 eV, which makes the least direct gap 2.64 eV, as in HSE06. The band gap in HSE06 is 2.56 eV, and without phonons nothing is absorbed between the two.", "The transition across r²SCAN+U+rVV10's least direct gap is forbidden or nearly so: its Kane energy 2|p|²/m is under 0.01 eV. The first transition at that point whose mean Kane energy is 1 eV or more lies 2.71 eV higher.", "Some polarisation reaches 1 per μm at 2.66 eV, but from 3.19 to 3.40 eV none does, and only at 3.58 eV do they all. By axis, it is first reached at 2.68 eV along a, 2.67 eV along b and 3.58 eV along c. In between, the strongest absorption falls back to 0.03 per μm, at 3.30 eV.", "Up to 10 eV, the mean ε₂, smoothed by 0.1 eV, has peaks of 0.89 at 2.9 eV, 1.0 at 3.8 eV, 5.8 at 7.0 eV and 5.5 at 9.4 eV.", "The mean index rises by 0.1117 from 656 to 486 nm, for an Abbe number of 9.9, which doesn't count, since the crystal absorbs at or near those wavelengths.", "Sunlight (AM1.5G) offers 5.6 mA/cm² above the band gap of 2.56 eV, of which a film 500 nm thick on a mirror, with no reflection at its front, absorbs 3.6 by direct transitions. With only the radiative loss of a perfect absorber with that gap, a film's efficiency would be 7.5%.", "The order of its spins splits polarisations that the given structure makes alike, so the spread of the onsets is unsure, and the birefringence may owe something to that order.", "A weaker band lies below the main absorption, and the onset at 1 per μm may be either's.", "The remaining notes are on the crystal's structure and ground state.", "The crystal's relaxation moved far from the starting structure."]}, "run_times": {"this_property": ["HSE06 single point with band energies, 2 runs (24 atoms, 12 k-points, bands at 6 k-points, spin-polarised): 1.8 to 3.0 min each on 32 vCPUs (Intel Xeon).", "PBEsol+U single point, 2 runs (24 atoms, 4 k-points, spin-polarised): 21 to 25 s each on 4 vCPUs (Intel Xeon).", "PBEsol+U search for the lowest filling of the orbitals (24 atoms, 4 k-points, spin-polarised, light settings): 6.6 min on 4 vCPUs (Intel Xeon).", "r²SCAN+U+rVV10 single point with independent-particle optics (24 atoms, 60 k-points, 30-point k-mesh for the optics, 288 bands, k·p interpolation between the k-points, spin-polarised): 7.4 min on 16 vCPUs (Intel Xeon).", "r²SCAN+U+rVV10 single point with independent-particle optics (24 atoms, 60 k-points, 1 k-point for the optics, 85 empty bands, spin-polarised): 4.1 min on 16 vCPUs (Intel Xeon).", "Together these used 6.1 vCPU-hours."]}}